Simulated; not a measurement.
{"formula": "NaMn2CrF8", "space_group": "Cmmm", "property": "refractive index and optical absorption", "method": {"name": "r²SCAN+U by independent particles, moved to HSE06's gap, without excitons, local fields, phonons or spin–orbit coupling", "program": "dft", "known_error": "We have no test on magnets, and in our tests on 54 other crystals with direct gaps over 1.2 eV, it missed the refractive index measured below the gap by 3% on average."}, "notes": ["In a magnet one shift for all transitions is crude, and those within an ion's own shell, which colour many such crystals, are missing.", "The onsets share the error of HSE06's gap. In our tests on 44 magnetic insulators of 3d metals, HSE06 missed the measured gap, mostly an edge of absorption, by 0.7 eV on average, and was usually too wide.", "Coordinates of k are in the reciprocal axes of the conventional cell.", "The remaining notes are on the crystal's structure and ground state.", "In our tests on five chlorides and bromides, the gap in r²SCAN with a U was up to 1.5 eV too narrow. We have tested no fluoride, whose gap may be several eV too narrow.", "r²SCAN+U can choose the wrong magnetic order, or give one to a crystal that really has none."], "values": {"refractive_index_at_long_wavelengths": 1.52, "electronic_permittivity": 2.3, "refractive_index_at_589_nm": 1.54, "refractive_index_at_589_nm_by_polarisation": {"along a": 1.55, "along b": 1.52, "along c": 1.54}, "birefringence_at_long_wavelengths": 0.03, "birefringence_at_589_nm": 0.034, "abbe_number": 35, "onset_of_direct_absorption_at_1_per_μm_eV": 4.28, "onset_above_band_gap_eV": 0.34, "onset_of_direct_absorption_at_10_per_μm_eV": 4.63, "direct_absorption_at_589_nm_per_μm": 0, "efficiency_of_an_ideal_solar_cell_0.5_μm_thick_by_direct_absorption_percent": 0.0}, "structure": {"cell": {"a": 6.802, "b": 6.833, "c": 6.585}, "sites": [["Na", "2a", 0, 0, 0], ["Mn", "4l", 0, 0.5, 0.2478], ["Cr", "2d", 0, 0, 0.5], ["F", "4i", 0, 0.3133, 0], ["F", "4j", 0, 0.2859, 0.5], ["F", "8o", 0.1935, 0, 0.2892]], "relaxed_in": "r²SCAN+U (U = 1.7 eV on Mn and 1 eV on Cr)", "starting_structure": "a calculated one from the Alexandria database"}, "ground_state": {"method": "r²SCAN+U", "program": "dft", "energy_above_hull_meV_per_atom": 15, "magnetic_order": "ferromagnetic"}, "notes_on_the_results": {"notes": ["Every transition is moved up by 1.35 eV, which makes the least direct gap 3.94 eV, as in HSE06. That is also its band gap.", "The transition across r²SCAN+U's least direct gap, at the zone-boundary point k = (0, 1, 0), is forbidden or nearly so: its Kane energy 2|p|²/m is under 0.01 eV. No transition at that point up to 3.0 eV higher has a mean Kane energy of 1 eV.", "Direct absorption that is under 1 per μm, but can still matter in a thick piece, begins at the least direct gap of 3.94 eV.", "Some polarisation reaches 1 per μm at 4.17 eV, and at 4.39 eV all of them do, a spread of 0.22 eV. By axis, it is first reached at 4.38 eV along a, 4.17 eV along b and 4.39 eV along c.", "Up to 11 eV, the mean ε₂, smoothed by 0.1 eV, has peaks of 2.0 at 5.0 eV, 0.18 at 6.4 eV and 2.1 at 9.9 eV."]}, "run_times": {"this_property": ["HSE06 single point with band energies (12 atoms, 54 k-points, bands at 6 k-points, spin-polarised): 27 s on 16 vCPUs (Intel Xeon).", "r²SCAN+U single point with independent-particle optics (12 atoms, 256 k-points, 111 bands, k·p interpolation between the k-points, spin-polarised): 3.4 min on 4 vCPUs (Intel Xeon).", "r²SCAN+U single point with independent-particle optics (12 atoms, 256 k-points, 1 k-point for the optics, 34 empty bands, spin-polarised): 2.6 min on 4 vCPUs (Intel Xeon).", "Together these used 31 vCPU-minutes."]}}